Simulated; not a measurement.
{"material": "ZrB₂ on GaSb(001)", "family": "semiconductors under one contact", "design": {"semiconductor": "GaSb", "face": "(001)", "contact": "ZrB2"}, "name": "ZrB₂ on GaSb(001)", "semiconductor": "GaSb", "semiconductor_face": "(001)", "contact": "ZrB2", "contact_structure": "AlB₂ type", "contact_space_group": "P6/mmm", "spin": "none, so any magnetic order is left out", "terminating_element": null, "segregated_element": null, "method": "Periodic cells of alternating semiconductor and contact, each with two interfaces and its own orientation of the contact, which takes the strain. The learned potential PET-MAD chose each cell's endings and arrangement. Our DFT code then relaxed all but the semiconductor's middle in r²SCAN (PAW, 480 eV). A barrier joins r²SCAN's Fermi level to the bulk's HSE06 band edges through the electrostatic potential in that middle, with spin–orbit coupling in the valence edge. It and the interface energy are means of the cell's two interfaces. The interface energy is against the bulk semiconductor and the strained contact, whose strain energy is the learned potential's, at the chemical potentials given, which are in the middle of any range that is left free, and against the pure element for any added atoms. That with no reservoir has each cell at the potentials that favour it least, of those that the two crystals allow. A relaxation has settled once its forces are under 0.12 eV/Å and the next step promises under 0.03 eV, or once they are under 0.35 eV/Å and two steps have gained under 0.03 eV.", "check_against_measurements": {"summary": "The calculated electron barriers were compared with 84 published values, for cleanly laid metals and a few silicides on 16 semiconductors, and their difference between two semiconductors under one contact was 0.42 eV off (root mean square), or 0.38 eV without two partly finished cases. Diamond, SiC, GaN and ZnO were then set aside, as their barriers had been 0.6 to 1.2 eV off in separate checks of changing the contact, and on the other eleven it was 0.30 eV off, against 0.58 eV for predicting none, with barriers that were 0.16 eV too low on average, and nearly 0.4 eV on ZnS, ZnTe and CdTe. The difference between two contacts on one III–V crystal was worse than predicting none, and so was that between two nitrides or other such compounds on Si or Ge. On Ge, counting a later comparison, six of the seven contacts that were calculated under 0.35 eV measure 0.49 to 0.60. The ordered alloys, InAs, GaSb, AlSb, AlP, BP, BAs, BeTe, CdSe, the polar faces of CdS, compound contacts on any of these but Si and Ge, hole barriers, interface energies and the effect of changing the face are unchecked.", "properties": {"electron barrier": {"bar": "missed, with an error in a change of 0.42 eV, against a bar of 0.40 and 1.50 for predicting no change, once two partly finished cases are counted", "least_change_taken_as_resolved": "0.45 eV"}}, "failed": {"a barrier's change between two contacts on one III–V crystal": "an error in a change of 0.22 eV, against a bar of 0.40 and 0.17 for predicting no change", "a barrier's change between two nitrides or other such compounds on Si or Ge": "an error in a change of 0.36 eV, against a bar of 0.40 and 0.26 for predicting no change"}}, "notes": ["with one cell, the barrier is that of the arrangement found, and another search could give a different one", "every interface is clean and at 0 K; the search lets the outer 3 to 4 Å of each crystal mix, which for a reactive metal can take up most or all of the contact, as that may be only 11 Å thick", "the search is short and can miss the lowest arrangement, and the barriers have no image lowering or band bending", "the k-mesh is shifted to leave out the zone's centre, so states at a band's very edge aren't sampled; a negative barrier means that the Fermi level lies in the band, and its size is rough", "VASP supplied the band edges' small steps from the k-mesh to the true extrema, and the spin–orbit shift"], "caution": "Some of these results are doubtful; see the notes after them.", "electron_barrier_eV": 0.54, "hole_barrier_eV": -0.0, "hse06_band_gap_eV": 0.54, "interface_energy_J_per_m2": 1.93, "interface_energy_with_no_reservoir_J_per_m2": 3.09, "values_are": "means over the cells", "cells_without_a_result": 0, "barrier_standard_error_eV": 0.14, "barrier_standard_error_is": "from the 0.14 eV by which such a contact's cells usually scatter", "chemical_potentials_against_the_elements_eV": {"Ga": -0.23, "Sb": -0.23, "Zr": -1.6, "B": -0.8}, "cells": [{"contact_face": "(10-10)", "contact_strains_percent": [1.9, -1.6], "area_angstrom2": 112.8, "formula": "B100Ga53Sb54Zr60", "electron_barrier_eV": 0.54, "hole_barrier_eV": -0.0, "interface_energy_J_per_m2": 1.93, "rough_electron_barriers_at_the_semiconductors_upper_and_lower_faces_from_the_field_in_its_middle_eV": [0.61, 0.47], "k_mesh": [4, 2, 1], "largest_force_eV_per_angstrom": 0.097, "relaxation_settled": true, "thickest_mixed_layer_angstrom": 0.0, "contact_atoms": 160, "contact_atoms_over_3.6_angstrom_from_the_semiconductors": 121, "structure_from_the_learned_potential": {"lattice_angstrom": [[4.336, 8.672, 0.0], [-8.672, 8.672, 0.0], [-3.849, 0.663, 42.704]], "species": ["Zr", "Zr", "Zr", "Zr", "Zr", "Zr", "Zr", "Zr", "Zr", "Zr", "B", "B", "B", "B", "B", "B", "B", "B", "B", "B", "B", "B", "B", "B", "B", "B", "B", "B", "B", "B", "Zr", "Zr", "Zr", "Zr", "Zr", "Zr", "Zr", "Zr", "Zr", "Zr", "Sb", "Sb", "Ga", "Sb", "Sb", "Sb", "Sb", "Ga", "Ga", "Ga", "Ga", "Ga", "Sb", "Sb", "Sb", "Sb", "Sb", "Sb", "Ga", "Ga", "Ga", "Ga", "Ga", "Ga", "Sb", "Sb", "Sb", "Sb", "Sb", "Sb", "Ga", "Ga", "Ga", "Ga", "Ga", "Ga", "Sb", "Sb", "Sb", "Sb", "Sb", "Sb", "Ga", "Ga", "Ga", "Ga", "Ga", "Ga", "Sb", "Sb", "Sb", "Sb", "Sb", "Sb", "Ga", "Ga", "Ga", "Ga", "Ga", "Ga", "Sb", "Sb", "Sb", "Sb", "Sb", "Sb", "Ga", "Ga", "Ga", "Ga", "Ga", "Ga", "Sb", "Sb", "Sb", "Sb", "Sb", "Sb", "Ga", "Ga", "Ga", "Ga", "Ga", "Ga", "Sb", "Sb", "Sb", "Sb", "Sb", "Sb", "Ga", "Ga", "Ga", "Ga", "Ga", "Ga", "Ga", "Sb", "Sb", "Sb", "Sb", "Ga", "Sb", "Sb", "Ga", "Ga", "Ga", "Zr", "Zr", "Zr", "Zr", "Zr", "Zr", "Zr", "Zr", "Zr", "Zr", "B", "B", "B", "B", "B", "B", "B", "B", "B", "B", "B", "B", "B", "B", "B", "B", "B", "B", "B", "B", "Zr", "Zr", "Zr", "Zr", "Zr", "Zr", "Zr", "Zr", "Zr", "Zr", "B", "B", "B", "B", "B", "B", "B", "B", "B", "B", "B", "B", "B", "B", "B", "B", "B", "B", "B", "B", "Zr", "Zr", "Zr", "Zr", "Zr", "Zr", "Zr", "Zr", "Zr", "Zr", "B", "B", "B", "B", "B", "B", "B", "B", "B", "B", "B", "B", "B", "B", "B", "B", "B", "B", "B", "B", "Zr", "Zr", "Zr", "Zr", "Zr", "Zr", "Zr", "Zr", "Zr", "Zr", "B", "B", "B", "B", "B", "B", "B", "B", "B", "B", "B", "B", "B", "B", "B", "B", "B", "B", "B", "B"], "cartesian_positions_angstrom": [[-2.376, 7.281, -17.526], [-6.278, 9.872, -17.524], [3.695, 9.009, -17.519], [0.659, 8.147, -17.517], [-5.412, 6.403, -17.513], [-1.506, 3.811, -17.514], [1.525, 4.67, -17.513], [-3.243, 10.748, -17.511], [-4.115, 14.204, -17.506], [-0.204, 11.619, -17.505], [-4.326, 8.572, -16.615], [-7.367, 7.704, -16.604], [-1.288, 9.445, -16.597], [2.604, 6.847, -16.584], [-0.43, 5.992, -16.578], [1.749, 10.307, -16.578], [0.447, 2.489, -16.572], [-3.461, 5.125, -16.558], [-5.195, 12.022, -16.549], [-2.159, 12.911, -16.535], [-4.551, 15.954, -15.776], [-5.846, 8.134, -15.772], [-2.809, 9.018, -15.768], [0.232, 9.874, -15.766], [1.084, 6.42, -15.761], [-1.069, 2.065, -15.758], [-1.945, 5.569, -15.734], [-6.712, 11.585, -15.717], [-0.636, 13.36, -15.694], [-3.684, 12.46, -15.682], [0.004, 4.25, -14.784], [-5.654, 13.773, -14.778], [-2.617, 14.686, -14.775], [-2.999, 3.396, -14.775], [-1.704, 11.142, -14.768], [2.182, 8.576, -14.762], [-7.762, 9.395, -14.755], [-0.899, 7.747, -14.753], [-4.761, 10.203, -14.747], [-3.89, 6.933, -14.736], [-3.72, 12.351, -13.02], [-0.634, 13.469, -13.013], [-6.646, 11.546, -12.954], [-0.915, 2.152, -12.964], [0.943, 6.341, -12.969], [0.159, 9.899, -12.877], [-4.474, 15.92, -12.868], [-2.009, 5.58, -12.861], [-5.791, 8.477, -12.643], [-2.857, 8.4, -12.507], [1.829, 10.77, -10.871], [2.51, 6.453, -10.857], [-2.237, 4.593, -10.094], [-6.416, 12.639, -10.092], [-2.293, 9.42, -10.075], [-2.166, 13.581, -10.056], [-6.422, 7.904, -9.984], [2.134, 8.612, -9.486], [0.019, 4.318, -8.608], [-4.283, 8.629, -8.532], [-4.279, 12.942, -8.47], [-0.058, 13.138, -8.45], [-0.301, 8.654, -8.417], [-8.502, 8.606, -8.341], [0.034, 2.19, -6.94], [-0.035, 6.454, -6.936], [-0.022, 10.892, -6.942], [-4.306, 6.563, -6.857], [-4.339, 10.786, -6.917], [-4.34, 15.094, -6.864], [-2.168, 15.176, -5.366], [-6.504, 10.84, -5.366], [2.168, 6.504, -5.366], [2.168, 10.84, -5.366], [-2.168, 6.504, -5.366], [-2.168, 10.84, -5.366], [-6.504, 8.672, -3.833], [-6.504, 13.008, -3.833], [2.168, 8.672, -3.833], [-2.168, 4.336, -3.833], [-2.168, 8.672, -3.833], [-2.168, 13.008, -3.833], [0.0, 13.008, -2.3], [-4.336, 8.672, -2.3], [-4.336, 13.008, -2.3], [4.336, 8.672, -2.3], [0.0, 4.336, -2.3], [0.0, 8.672, -2.3], [-4.336, 6.504, -0.766], [-4.336, 10.84, -0.766], [-4.336, 15.176, -0.766], [0.0, 2.168, -0.766], [0.0, 6.504, -0.766], [0.0, 10.84, -0.766], [2.168, 10.84, 0.766], [-2.168, 6.504, 0.766], [-2.168, 10.84, 0.766], [-2.168, 15.176, 0.766], [-6.504, 10.84, 0.766], [2.168, 6.504, 0.766], [-2.168, 4.336, 2.3], [-2.168, 8.672, 2.3], [-2.168, 13.008, 2.3], [-6.504, 8.672, 2.3], [-6.504, 13.008, 2.3], [2.168, 8.672, 2.3], [4.336, 8.672, 3.833], [0.0, 4.336, 3.833], [0.0, 8.672, 3.833], [0.0, 13.008, 3.833], [-4.336, 8.672, 3.833], [-4.336, 13.008, 3.833], [0.0, 2.168, 5.366], [0.0, 6.504, 5.366], [0.0, 10.84, 5.366], [-4.336, 6.504, 5.366], [-4.336, 10.84, 5.366], [-4.336, 15.176, 5.366], [-2.137, 15.11, 6.884], [-6.495, 10.912, 6.959], [2.172, 6.472, 6.878], [2.179, 10.866, 6.903], [-2.208, 6.514, 6.881], [-2.188, 10.841, 6.95], [2.13, 8.653, 8.367], [-6.495, 8.626, 8.37], [-2.148, 4.375, 8.429], [-2.181, 13.002, 8.524], [-2.225, 8.63, 8.5], [-6.429, 13.108, 8.586], [-4.348, 16.666, 9.69], [-0.029, 5.304, 9.779], [0.011, 7.941, 9.871], [-4.247, 14.159, 9.927], [0.064, 12.745, 9.993], [-4.431, 8.461, 10.027], [-0.368, 10.364, 11.012], [-4.32, 6.196, 11.768], [-8.193, 9.02, 12.153], [-4.927, 10.016, 12.164], [-0.45, 4.09, 12.206], [-2.949, 14.068, 12.197], [1.61, 8.314, 12.276], [-5.904, 13.608, 12.41], [0.948, 11.955, 12.62], [-1.25, 7.541, 12.621], [-2.19, 11.03, 12.671], [-7.086, 11.344, 14.112], [-1.408, 1.825, 14.15], [-6.2, 7.901, 14.162], [-2.361, 5.409, 14.187], [-1.053, 13.223, 14.217], [-0.148, 9.71, 14.216], [-4.907, 15.748, 14.234], [0.706, 6.183, 14.233], [-3.224, 8.766, 14.243], [-4.075, 12.244, 14.25], [-2.111, 10.962, 15.134], [0.939, 11.854, 15.135], [-1.233, 7.513, 15.164], [-6.016, 13.562, 15.178], [-0.371, 4.025, 15.188], [1.808, 8.372, 15.19], [-2.982, 14.449, 15.197], [-8.161, 9.228, 15.213], [-5.152, 10.094, 15.226], [-4.284, 6.654, 15.229], [-1.883, 3.602, 15.989], [1.143, 4.443, 16.003], [-0.587, 11.422, 16.003], [0.285, 7.942, 16.018], [-6.658, 9.658, 16.027], [3.321, 8.803, 16.026], [-4.498, 14.0, 16.029], [-3.63, 10.524, 16.032], [-5.796, 6.21, 16.054], [-2.761, 7.072, 16.052], [0.064, 2.298, 16.946], [1.37, 10.114, 16.945], [-0.805, 5.765, 16.952], [-1.67, 9.242, 16.956], [-5.583, 11.831, 16.958], [-3.838, 4.901, 16.959], [2.229, 6.632, 16.958], [-2.54, 12.704, 16.961], [-3.406, 16.178, 16.966], [-4.713, 8.372, 16.979], [-4.493, 14.004, 17.893], [-3.62, 10.54, 17.896], [-2.753, 7.071, 17.9], [0.281, 7.941, 17.887], [1.146, 4.462, 17.888], [-6.662, 9.671, 17.903], [-5.796, 6.2, 17.905], [-0.587, 11.408, 17.88], [-1.889, 3.599, 17.882], [3.312, 8.806, 17.895], [-6.011, 13.571, 18.792], [-5.143, 10.106, 18.798], [-4.274, 6.634, 18.802], [-1.237, 7.505, 18.793], [-0.372, 4.032, 18.786], [-8.179, 9.24, 18.796], [-2.976, 14.439, 18.798], [-2.105, 10.973, 18.791], [0.93, 11.84, 18.784], [1.795, 8.373, 18.79], [-7.093, 11.408, 19.704], [-6.226, 7.938, 19.709], [-1.021, 13.139, 19.705], [-2.32, 5.333, 19.702], [-1.457, 1.869, 19.7], [-4.927, 15.741, 19.706], [-4.056, 12.274, 19.707], [-3.187, 8.807, 19.708], [-0.154, 9.674, 19.7], [0.713, 6.201, 19.701], [-6.01, 13.573, 20.622], [-5.141, 10.108, 20.622], [-4.273, 6.635, 20.622], [-1.237, 7.503, 20.619], [-0.372, 4.034, 20.619], [-8.179, 9.24, 20.62], [-2.975, 14.44, 20.624], [-2.104, 10.975, 20.62], [0.93, 11.84, 20.618], [1.795, 8.37, 20.618], [1.145, 4.468, 21.532], [-6.66, 9.675, 21.528], [-5.793, 6.202, 21.532], [-2.756, 7.069, 21.53], [-1.889, 3.602, 21.528], [3.312, 8.804, 21.526], [-4.493, 14.008, 21.533], [-3.623, 10.542, 21.53], [-0.588, 11.408, 21.528], [0.277, 7.936, 21.528], [0.062, 2.303, 22.44], [-3.407, 16.176, 22.44], [-2.538, 12.71, 22.447], [-3.839, 4.902, 22.445], [1.362, 10.106, 22.438], [2.229, 6.633, 22.444], [-5.574, 11.845, 22.446], [-4.706, 8.374, 22.44], [-1.671, 9.24, 22.44], [-0.805, 5.767, 22.446], [1.146, 4.467, 23.366], [-6.659, 9.676, 23.35], [-5.792, 6.206, 23.359], [-2.756, 7.071, 23.355], [-1.888, 3.6, 23.36], [3.313, 8.803, 23.349], [-4.492, 14.009, 23.365], [-3.622, 10.544, 23.355], [-0.587, 11.408, 23.356], [0.278, 7.935, 23.353], [-0.371, 4.029, 24.268], [-8.177, 9.239, 24.245], [-2.975, 14.448, 24.265], [-4.275, 6.642, 24.254], [0.93, 11.837, 24.256], [1.796, 8.368, 24.247], [-6.01, 13.574, 24.274], [-5.142, 10.111, 24.249], [-2.104, 10.977, 24.254], [-1.242, 7.503, 24.253]]}, "structure_relaxed_in_r2scan": {"lattice_angstrom": [[4.336, 8.672, 0.0], [-8.672, 8.672, 0.0], [-3.926, 0.731, 42.844]], "species": ["Zr", "Zr", "Zr", "Zr", "Zr", "Zr", "Zr", "Zr", "Zr", "Zr", "B", "B", "B", "B", "B", "B", "B", "B", "B", "B", "B", "B", "B", "B", "B", "B", "B", "B", "B", "B", "Zr", "Zr", "Zr", "Zr", "Zr", "Zr", "Zr", "Zr", "Zr", "Zr", "Sb", "Sb", "Ga", "Sb", "Sb", "Sb", "Sb", "Ga", "Ga", "Ga", "Ga", "Ga", "Sb", "Sb", "Sb", "Sb", "Sb", "Sb", "Ga", "Ga", "Ga", "Ga", "Ga", "Ga", "Sb", "Sb", "Sb", "Sb", "Sb", "Sb", "Ga", "Ga", "Ga", "Ga", "Ga", "Ga", "Sb", "Sb", "Sb", "Sb", "Sb", "Sb", "Ga", "Ga", "Ga", "Ga", "Ga", "Ga", "Sb", "Sb", "Sb", "Sb", "Sb", "Sb", "Ga", "Ga", "Ga", "Ga", "Ga", "Ga", "Sb", "Sb", "Sb", "Sb", "Sb", "Sb", "Ga", "Ga", "Ga", "Ga", "Ga", "Ga", "Sb", "Sb", "Sb", "Sb", "Sb", "Sb", "Ga", "Ga", "Ga", "Ga", "Ga", "Ga", "Sb", "Sb", "Sb", "Sb", "Sb", "Sb", "Ga", "Ga", "Ga", "Ga", "Ga", "Ga", "Ga", "Sb", "Sb", "Sb", "Sb", "Ga", "Sb", "Sb", "Ga", "Ga", "Ga", "Zr", "Zr", "Zr", "Zr", "Zr", "Zr", "Zr", "Zr", "Zr", "Zr", "B", "B", "B", "B", "B", "B", "B", "B", "B", "B", "B", "B", "B", "B", "B", "B", "B", "B", "B", "B", "Zr", "Zr", "Zr", "Zr", "Zr", "Zr", "Zr", "Zr", "Zr", "Zr", "B", "B", "B", "B", "B", "B", "B", "B", "B", "B", "B", "B", "B", "B", "B", "B", "B", "B", "B", "B", "Zr", "Zr", "Zr", "Zr", "Zr", "Zr", "Zr", "Zr", "Zr", "Zr", "B", "B", "B", "B", "B", "B", "B", "B", "B", "B", "B", "B", "B", "B", "B", "B", "B", "B", "B", "B", "Zr", "Zr", "Zr", "Zr", "Zr", "Zr", "Zr", "Zr", "Zr", "Zr", "B", "B", "B", "B", "B", "B", "B", "B", "B", "B", "B", "B", "B", "B", "B", "B", "B", "B", "B", "B"], "cartesian_positions_angstrom": [[-2.372, 7.299, -17.507], [-6.278, 9.883, -17.51], [3.698, 9.021, -17.503], [0.657, 8.162, -17.499], [-5.409, 6.42, -17.497], [-1.504, 3.827, -17.499], [1.525, 4.685, -17.499], [-3.242, 10.759, -17.497], [-4.115, 14.227, -17.497], [-0.202, 11.625, -17.494], [-4.325, 8.589, -16.593], [-7.364, 7.721, -16.598], [-1.289, 9.461, -16.589], [2.608, 6.867, -16.574], [-0.43, 6.005, -16.566], [1.748, 10.316, -16.572], [0.449, 2.507, -16.567], [-3.454, 5.133, -16.557], [-5.196, 12.044, -16.553], [-2.157, 12.927, -16.547], [-4.54, 15.974, -15.758], [-5.839, 8.141, -15.736], [-2.816, 9.04, -15.724], [0.224, 9.882, -15.752], [1.084, 6.429, -15.74], [-1.064, 2.084, -15.742], [-1.946, 5.587, -15.704], [-6.707, 11.599, -15.701], [-0.629, 13.358, -15.688], [-3.687, 12.493, -15.684], [0.006, 4.257, -14.774], [-5.642, 13.79, -14.774], [-2.614, 14.686, -14.758], [-3.01, 3.393, -14.764], [-1.708, 11.181, -14.747], [2.18, 8.592, -14.72], [-7.766, 9.402, -14.756], [-0.886, 7.779, -14.744], [-4.766, 10.254, -14.763], [-3.882, 6.926, -14.748], [-3.732, 12.326, -12.922], [-0.628, 13.52, -12.929], [-6.633, 11.585, -12.903], [-0.922, 2.127, -12.965], [0.947, 6.359, -12.968], [0.141, 9.948, -12.854], [-4.501, 15.889, -12.871], [-2.001, 5.52, -12.866], [-5.773, 8.432, -12.662], [-2.888, 8.195, -12.361], [1.813, 10.794, -10.853], [2.51, 6.409, -10.825], [-2.24, 4.623, -10.082], [-6.409, 12.571, -10.086], [-2.262, 9.406, -10.066], [-2.168, 13.618, -10.024], [-6.438, 7.924, -9.997], [2.136, 8.607, -9.483], [0.019, 4.31, -8.599], [-4.283, 8.628, -8.525], [-4.262, 12.942, -8.45], [-0.064, 13.129, -8.434], [-0.284, 8.643, -8.395], [-8.508, 8.607, -8.318], [0.029, 2.192, -6.928], [-0.026, 6.441, -6.926], [-0.027, 10.885, -6.936], [-4.309, 6.559, -6.854], [-4.34, 10.779, -6.907], [-4.339, 15.091, -6.86], [-2.168, 15.176, -5.366], [-6.504, 10.84, -5.366], [2.168, 6.504, -5.366], [2.168, 10.84, -5.366], [-2.168, 6.504, -5.366], [-2.168, 10.84, -5.366], [-6.504, 8.672, -3.833], [-6.504, 13.008, -3.833], [2.168, 8.672, -3.833], [-2.168, 4.336, -3.833], [-2.168, 8.672, -3.833], [-2.168, 13.008, -3.833], [0.0, 13.008, -2.3], [-4.336, 8.672, -2.3], [-4.336, 13.008, -2.3], [4.336, 8.672, -2.3], [0.0, 4.336, -2.3], [0.0, 8.672, -2.3], [-4.336, 6.504, -0.766], [-4.336, 10.84, -0.766], [-4.336, 15.176, -0.766], [0.0, 2.168, -0.766], [0.0, 6.504, -0.766], [0.0, 10.84, -0.766], [2.168, 10.84, 0.766], [-2.168, 6.504, 0.766], [-2.168, 10.84, 0.766], [-2.168, 15.176, 0.766], [-6.504, 10.84, 0.766], [2.168, 6.504, 0.766], [-2.168, 4.336, 2.3], [-2.168, 8.672, 2.3], [-2.168, 13.008, 2.3], [-6.504, 8.672, 2.3], [-6.504, 13.008, 2.3], [2.168, 8.672, 2.3], [4.336, 8.672, 3.833], [0.0, 4.336, 3.833], [0.0, 8.672, 3.833], [0.0, 13.008, 3.833], [-4.336, 8.672, 3.833], [-4.336, 13.008, 3.833], [0.0, 2.168, 5.366], [0.0, 6.504, 5.366], [0.0, 10.84, 5.366], [-4.336, 6.504, 5.366], [-4.336, 10.84, 5.366], [-4.336, 15.176, 5.366], [-2.135, 15.181, 6.825], [-6.484, 10.902, 6.973], [2.185, 6.426, 6.888], [2.175, 10.812, 6.879], [-2.204, 6.517, 6.906], [-2.188, 10.799, 6.918], [2.183, 8.612, 8.354], [-6.514, 8.622, 8.389], [-2.15, 4.317, 8.393], [-2.195, 13.029, 8.333], [-2.208, 8.646, 8.595], [-6.408, 13.056, 8.64], [-4.327, 16.606, 9.774], [-0.049, 5.104, 9.813], [0.052, 7.651, 9.658], [-4.143, 14.082, 9.862], [-0.015, 12.751, 9.84], [-4.47, 8.45, 10.094], [-0.486, 10.524, 11.036], [-4.588, 6.001, 11.736], [-8.359, 9.001, 12.25], [-5.019, 9.993, 12.259], [-0.585, 4.201, 12.342], [-2.948, 13.516, 11.965], [1.074, 8.425, 12.041], [-5.995, 13.715, 12.719], [0.911, 12.067, 12.621], [-1.492, 7.653, 12.795], [-2.286, 10.934, 12.746], [-7.198, 11.421, 14.261], [-1.457, 1.874, 14.268], [-6.312, 8.056, 14.339], [-2.45, 5.485, 14.33], [-1.145, 13.269, 14.323], [-0.203, 9.784, 14.334], [-4.977, 15.881, 14.369], [0.601, 6.325, 14.352], [-3.33, 8.872, 14.412], [-4.141, 12.295, 14.38], [-2.184, 11.052, 15.272], [0.872, 11.933, 15.253], [-1.317, 7.599, 15.291], [-6.099, 13.658, 15.272], [-0.453, 4.106, 15.324], [1.738, 8.456, 15.319], [-3.061, 14.549, 15.305], [-8.243, 9.333, 15.368], [-5.242, 10.196, 15.355], [-4.373, 6.748, 15.325], [-1.962, 3.682, 16.132], [1.059, 4.541, 16.136], [-0.659, 11.505, 16.129], [0.207, 8.034, 16.166], [-6.74, 9.757, 16.194], [3.241, 8.896, 16.186], [-4.572, 14.094, 16.155], [-3.71, 10.618, 16.185], [-5.878, 6.297, 16.18], [-2.84, 7.156, 16.185], [-0.014, 2.381, 17.093], [1.297, 10.2, 17.082], [-0.887, 5.852, 17.08], [-1.749, 9.327, 17.086], [-5.661, 11.916, 17.088], [-3.919, 4.994, 17.081], [2.15, 6.724, 17.088], [-2.617, 12.794, 17.083], [-3.48, 16.273, 17.105], [-4.797, 8.452, 17.114], [-4.574, 14.09, 18.018], [-3.699, 10.63, 18.034], [-2.828, 7.153, 18.031], [0.202, 8.022, 18.026], [1.072, 4.554, 18.018], [-6.74, 9.765, 18.048], [-5.87, 6.284, 18.033], [-0.662, 11.496, 18.011], [-1.969, 3.685, 18.016], [3.236, 8.893, 18.038], [-6.086, 13.657, 18.926], [-5.219, 10.193, 18.94], [-4.35, 6.718, 18.934], [-1.313, 7.585, 18.93], [-0.448, 4.118, 18.919], [-8.253, 9.33, 18.942], [-3.052, 14.526, 18.93], [-2.18, 11.06, 18.927], [0.854, 11.927, 18.92], [1.719, 8.46, 18.931], [-7.168, 11.493, 19.848], [-6.302, 8.021, 19.851], [-1.099, 13.225, 19.839], [-2.397, 5.42, 19.841], [-1.535, 1.953, 19.845], [-5.004, 15.825, 19.845], [-4.131, 12.359, 19.842], [-3.264, 8.89, 19.842], [-0.23, 9.76, 19.839], [0.637, 6.286, 19.84], [-6.084, 13.659, 20.764], [-5.216, 10.192, 20.766], [-4.349, 6.719, 20.765], [-1.313, 7.586, 20.764], [-0.447, 4.12, 20.761], [-8.253, 9.324, 20.768], [-3.05, 14.524, 20.765], [-2.18, 11.061, 20.762], [0.853, 11.925, 20.761], [1.719, 8.455, 20.762], [1.072, 4.554, 21.671], [-6.735, 9.758, 21.672], [-5.867, 6.285, 21.672], [-2.831, 7.152, 21.67], [-1.964, 3.686, 21.67], [3.239, 8.888, 21.669], [-4.566, 14.091, 21.672], [-3.698, 10.626, 21.669], [-0.663, 11.491, 21.668], [0.204, 8.02, 21.667], [-0.013, 2.388, 22.591], [-3.483, 16.257, 22.591], [-2.614, 12.792, 22.592], [-3.914, 4.986, 22.592], [1.289, 10.191, 22.587], [2.155, 6.719, 22.592], [-5.65, 11.925, 22.594], [-4.784, 8.455, 22.589], [-1.747, 9.323, 22.589], [-0.88, 5.852, 22.592], [1.073, 4.552, 23.51], [-6.732, 9.757, 23.499], [-5.866, 6.288, 23.506], [-2.831, 7.155, 23.504], [-1.964, 3.685, 23.506], [3.237, 8.886, 23.497], [-4.566, 14.09, 23.511], [-3.696, 10.624, 23.502], [-0.663, 11.49, 23.504], [0.202, 8.021, 23.501], [-0.446, 4.116, 24.413], [-8.251, 9.32, 24.401], [-3.047, 14.526, 24.414], [-4.35, 6.725, 24.406], [0.856, 11.919, 24.406], [1.724, 8.45, 24.396], [-6.083, 13.657, 24.419], [-5.218, 10.192, 24.399], [-2.178, 11.056, 24.402], [-1.317, 7.589, 24.401]]}}], "notes_on_the_results": {"notes": ["at hole barriers under −0.07 eV the Fermi level is inside r²SCAN's own valence band, whose holes may hold the barrier up", "the search could add or remove atoms at the chemical potentials given, as if from a reservoir, and the interface energy includes what that gained; had the two crystals been their only source, with pure elements left over, the same cells would give 3.09 J/m², or less if those elements reacted in turn", "the calculated gap is 0.2 to 0.4 eV narrower than the measured one"]}, "run_times": ["structure search with the learned potential PET-MAD, 5 runs (121 to 267 atoms): 643 to 1,214 s each on 16 vCPUs (AMD EPYC).", "r²SCAN relaxation in our DFT code (267 atoms): 675 s on 60 vCPUs (Intel Xeon).", "r²SCAN single point in our DFT code (267 atoms): 806 s on 60 vCPUs (Intel Xeon)."]}